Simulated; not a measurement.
{"formula": "Ti6O", "space_group": "P-31c", "property": "dilute substitutional solute", "of": {"solute": "Sn"}, "method": {"name": "r²SCAN supercell, relaxed in a fixed cell and corrected for its strain", "program": "dft", "known_error": "In pure non-magnetic metals, plain r²SCAN missed 22 measured heats of solution by 0.13 eV on average and up to 0.5, 32 changes of volume by 0.6 Å³ and up to 3.8, with transition metals' the worst, and 18 bindings with a vacancy by 0.07 eV and up to 0.2, and all three heats at saturation were 0.3 to 0.7 eV too high; no compound was checked."}, "notes": ["One atom of Sn took the place of one of Ti or O in a supercell of 56 atoms that repeats every 9.4 Å, and the atoms were relaxed in the fixed cell. Each of two unlike sites was calculated.", "No site between the atoms was calculated. Each relaxation kept its starting symmetry, so a lower form with less would have been missed. Zero-point motion and the entropy of vibrations are left out."], "structure": {"cell": {"a": 5.103, "c": 9.444}, "sites": [["Ti", "12i", -0.005, 0.3316, 0.619], ["O", "2c", "1/3", "2/3", 0.25]], "relaxed_in": "r²SCAN", "starting_structure": "a measured one from the Crystallography Open Database"}, "values": {"replaces": "Ti", "heat_of_solution_from_its_element_eV": 0.16, "chemical_potential_of_the_replaced_atom_for_that_heat_from_its_element_eV": -0.03, "heat_of_solution_at_saturation_eV": 1.45, "change_of_volume_Å3_per_solute_atom": 4.8}, "ground_state": {"method": "r²SCAN", "program": "dft", "energy_above_hull_meV_per_atom": 0, "magnetic_order": "none"}, "notes_on_the_results": {"notes": ["Its heat of solution on Ti is 0.16 eV, counted from grey Sn (space group Fd-3m). That is for the growth of the host that favours the solute most, with a chemical potential, counted from the element at 0 K, of −0.03 eV for Ti, in equilibrium with solid Ti₃O from our own calculations. It would be 3.39 eV on O, in the growth that favours each. So those differences aren't site preferences. In a growth in which the host is poorest in Ti, the Sn prefers the site of Ti to that of O by 3.40 eV. In a growth in which the host is poorest in O, the Sn prefers the site of Ti to that of O by 3.21 eV. At saturation the heat on Ti is 1.45 eV, with chemical potentials, counted from the elements at 0 K, of −1.29 eV for Sn and −0.03 eV for Ti, in equilibrium with solid Ti₃O from our own calculations and solid Ti₃Sn (structure by analogy). That heat depends on how stable solid Ti₃O and solid Ti₃Sn really are, for which only a predicted structure was used. The higher that is, the less dissolves. r²SCAN puts grey tin about 0.1 eV too low beside the metal, which raises a heat that is counted from it.", "Relaxing moves the nearest atom, O, by 0.31 Å outwards. By the cell's stress and the host's bulk modulus, each atom of Sn would swell the crystal by 4.8 Å³, or 32% of a mean atom's volume. No moment was put on the solute."]}, "run_times": {"this_property": ["Choice of a supercell: 2 s on 16 vCPUs (AMD EPYC).", "r²SCAN single point (14 atoms, 864 k-points): 42 s on 4 vCPUs (Intel Xeon 6975P-C).", "r²SCAN single point, 6 runs: from 12 s (14 atoms, 864 k-points) to 6.6 min (56 atoms, 6×6×6 k-mesh) on 16 vCPUs (AMD EPYC), summing to 14 min.", "r²SCAN relaxation in a fixed cell, 4 runs (56 atoms, 3×3×3 k-mesh): from 1.9 min (6 steps) to 2.6 min (8 steps) on 16 vCPUs (AMD EPYC), summing to 9.0 min.", "Together these used 6.3 vCPU-hours.", "Its runs, timed or not, include those on the perfect crystal, but not any shared ones behind its elements' energies and its competing phases."]}}